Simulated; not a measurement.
{"formula": "K4LaNp3Te8", "space_group": "R-3m", "property": "magnetic ground state among collinear orders", "method": {"name": "r²SCAN+rVV10", "program": "dft", "known_error": "On compounds of Ce, Yb and the actinides in our tests, it told rightly whether a magnet has a net moment or is an antiferromagnet in 29 of 41, and gave moments to 30 of 43 that have no magnetic order."}, "notes": ["The moments are spins alone, and a site's is that within a sphere whose radius is about 0.4 of its atom's shortest bond.", "A label such as Te1 counts that element's sites, in the structure's order.", "The values with spin–orbit coupling rest on a further run, with no atom moved and the spins started along c. All the others leave it out. A small change in an actinide's spin doesn't show that the coupling matters little.", "A partly filled 5f shell has several states in r²SCAN, and a calculation can end in one that is up to 0.1 eV per atom above the lowest, with another gap and another ranking of the magnetic orders.", "The moments on neptunium are the spins alone, without the orbital moment, which opposes the spin and is usually as large or larger. The real moments on neptunium, and their order, may be quite different, or they may vanish.", "The ground state's two gaps alone don't show whether spin–orbit coupling has inverted the bands.", "With moments on an open 5f shell, the gap in r²SCAN+rVV10 was typically one to two thirds of HSE06's in our tests, both without spin–orbit coupling, which may narrow them.", "With spin–orbit coupling a gap in r²SCAN+rVV10 is usually too narrow, unless the bands are inverted, so it needn't be nearer the real one than the gap without."], "caution": "Some of these results are doubtful; see the notes after them.", "values": {"magnetic_order": "ferromagnetic", "kind_of_order_is_decided_in_this_method": true, "net_moment_μB_per_formula_unit": 12.0, "magnetisation_T": 0.23, "site_moments_μB": {"Np": 3.86, "Te1": -0.06, "Te2": -0.03}, "with_spin_orbit": {"sizes_of_spin_moments_μB": {"Np": 3.73}, "net_spin_moment_μB_per_formula_unit": 11.65}, "without_it_on_the_same_k_points": {"sizes_of_spin_moments_μB": {"Np": 3.86}, "net_spin_moment_μB_per_formula_unit": 12.0}, "list_of_orders": [{"order": "spins opposed in 2/3 of the Np–Np pairs at 4.61 Å and 1/3 at 8.51 Å", "energy_meV_per_magnetic_atom": -0.8}, {"order": "parallel spins", "energy_meV_per_magnetic_atom": 0}, {"order": "spins opposed in none of the Np–Np pairs at 4.61 Å and all at 8.51 Å", "energy_meV_per_magnetic_atom": 0.1}, {"order": "spins opposed in 1/3 of the Np–Np pairs at 4.61 Å and 1/6 at 8.51 Å", "energy_meV_per_magnetic_atom": 5.5}]}, "structure": {"cell": {"a": 9.219, "c": 24.259}, "sites": [["K", "3a", 0, 0, 0], ["K", "9e", 0.5, 0, 0], ["La", "3b", 0, 0, 0.5], ["Np", "9d", 0.5, 0, 0.5], ["Te", "6c", 0, 0, 0.2388], ["Te", "18h", 0.1647, 0.8353, 0.0939]], "relaxed_in": "r²SCAN+rVV10", "starting_structure": "a calculated one from the Alexandria database"}, "ground_state": {"method": "r²SCAN+rVV10", "program": "dft", "energy_above_hull_meV_per_atom": 0}, "notes_on_the_results": {"notes": ["By their coarse meshes of k-points, the list's energies can be several meV off.", "This is the lowest state found from six collinear starts. The list's distances and energies, per Np, are from rougher runs with fewer k-points, on the structure relaxed from parallel spins. With the two compared states relaxed and with the full k-points, the best other state lies 8.2 meV per Np higher. The list leaves out further states, from +10.2 up."]}}